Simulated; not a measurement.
{"formula": "KNa3Al4Se6", "space_group": "C2/m", "property": "band gap", "method": {"name": "HSE06, without phonons or spin–orbit coupling, but for the values that name the coupling", "program": "dft", "known_error": "In our tests on 150 semiconductors to which it gave 1 to 4 eV, HSE06 missed the measured gap by 0.3 eV on average, and was up to about 1 eV too narrow in ionic ones."}, "notes": ["Coordinates of k are in the reciprocal axes of the conventional cell."], "structure": {"cell": {"a": 6.882, "b": 11.913, "c": 8.76, "beta": 105.22}, "sites": [["K", "2a", 0, 0, 0], ["Na", "2d", 0, 0.5, 0.5], ["Na", "4h", 0, 0.158, 0.5], ["Al", "8j", 0.0499, 0.3324, 0.1518], ["Se", "4i", 0.2636, 0, 0.7299], ["Se", "8j", 0.2319, 0.323, 0.7273]], "relaxed_in": "r²SCAN+rVV10", "starting_structure": "a calculated one, made by putting other elements into a structure from the Materials Project or the Crystallography Open Database and relaxing it with the learned potential PET-OMat"}, "values": {"band_gap_eV": 2.65, "gap_type": "indirect", "valence_top_at": "zone-boundary point k = (0, 0, 0.5)", "conduction_bottom_at": "zone-boundary point k = (0.5, 0.5, −0.5)", "least_direct_gap_eV": 2.81, "least_direct_gap_at": "zone-boundary point k = (0, 0, 0.5)", "band_gap_with_spin_orbit_eV": 2.64}, "ground_state": {"method": "r²SCAN+rVV10", "program": "dft", "energy_above_hull_meV_per_atom": 14, "band_gap_eV": 2.22, "magnetic_order": "none"}, "notes_on_the_results": {"notes": ["The gap with spin–orbit coupling is HSE06's, less the 0.01 eV that the coupling takes from the gap in r²SCAN on this structure."]}, "run_times": {"this_property": ["HSE06 single point with band energies (14 atoms, 30 k-points, bands at 4 k-points): 25 s on 16 vCPUs (Intel Xeon).", "r²SCAN single point (14 atoms, 30 k-points): 8 s on 4 vCPUs (Intel Xeon 6975P-C).", "r²SCAN single point (14 atoms, 135 k-points): 5 s on 16 vCPUs (AMD EPYC).", "r²SCAN single point with band energies, 2 runs (14 atoms, 30 k-points): 26 s (bands at 17 k-points) and 46 s (bands at 78 k-points) on 4 vCPUs (Intel Xeon).", "r²SCAN single point with band energies (14 atoms, 30 k-points, bands at 57 k-points): 13 s on 16 vCPUs (Intel Xeon).", "r²SCAN+SOC single point with band energies (14 atoms, 30 k-points, with a search for the band edges over many further k-points): 21 s on 16 vCPUs (Intel Xeon).", "Together these used 22 vCPU-minutes.", "Of these, the runs added for a study of the band edges with spin–orbit coupling (methods run: r²SCAN, r²SCAN+SOC) used 16 vCPU-minutes.", "A calculation may also rest on runs that weren't added for it."]}}